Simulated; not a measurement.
{"about": "The threshold displacement energy is the least kinetic energy that one atom of a crystal has to be given for a defect to be left behind. It decides which ions and electrons damage the crystal in plasma etching, ion implantation and electron microscopy, and it depends strongly on the direction of the kick.", "case": "Mg, bonded to 6 O, in MgO (rock salt structure), kicked in one direction (random direction 6, along [−1 0.09 0.76], 37° from pointing at a bonded neighbour)", "series": ["Displacing Mg, bonded to 6 O, in MgO (rock salt structure), as the kick's direction (indexed in cubic axes) changes", "Displacing an atom A, bonded to 6 X, in crystals AX of the rock salt structure, with the kick's direction fixed (random direction 6, along [−1 0.09 0.76], 37° from pointing at a bonded neighbour), as the crystal changes"], "method": "Born–Oppenheimer molecular dynamics in r²SCAN, in VASP (plane waves to 400 eV, the PAW files Mg_pv, O_GW_new, the Γ point alone, no spin, and Gaussian smearing of 0.1 eV), in a cell of 184 atoms at the lattice constants of r²SCAN. One atom of the relaxed crystal is given the kick, and our own velocity Verlet integrator moves the atoms on VASP's forces. Friction on the half of the atoms that lie farthest from the kick stands in for the rest of the crystal. A trajectory ends once every atom is back on a site of its own element, though not necessarily its first one, or once the damage has stopped changing. What is left is then relaxed, and counts as damage if an atom is still out of place and the cell lies over 0.5 eV above the perfect one. The kick is raised in strides of 20%, or more while no atom gets far, and the first stride that leaves damage is halved. Where an atom first went over 1.8 bonds and came back, at under two thirds of the threshold, the kicks 9.5% on either side are tried too. With the plain file Mg, which other directions use, two Mg atoms came within 1.25 Å, where that file's repulsion is over a fifth too weak.", "limits": "The nuclei are classical and start at rest, with no thermal or zero-point motion, which would blur the threshold. The electrons stay in their lowest state without spin, so excited states and doping play no part. The cell as a whole is neutral, though a vacancy and an interstitial in it can take opposite charges. Damage counts as lasting if it's still there at the end, however small the barrier to its healing, so much of it may not survive at room temperature. A stronger kick doesn't always leave more damage, and a narrow window of damage can be missed between the kicks that were tried, or below them.", "tests_of_the_method": "The cell's size, the friction and the rules for ending a trajectory were tested without DFT, on 180 thresholds in eight classical models of Si, diamond, SiC, GaN, CdTe, quartz and MgO, against longer runs in cells of about 4,000 atoms with no friction, and with the damage relaxed in both. Of the thresholds for any damage, 60% were the same and 86% within 20%, but 8% differed by over a factor of 1.5, and those for a vacancy and an interstitial did about as well. In the same models a search in steps of 9.5% found a lower window of damage in a tenth of the cases, a median 30% lower. The PAW files' errors at short range are from two free atoms' energy in r²SCAN, in VASP at 400 eV, less that with all electrons, in PySCF. Of 24 relaxed vacancy–interstitial pairs that were drawn at random (in Al2O3, AlN, GaAs, Ge, MgO, Si3N4, SiC, SiGe, SiO2), and run for 0.5 ps at about 250 K, 24 lasted. ", "lab_check": "In oxides this method missed its check against measurements. It sets r²SCAN's least threshold for a vacancy and an interstitial, over 10 to 16 directions, against one study's least threshold for each atom, as measured by irradiation with electrons: Al in Al2O3, 16.4 against 18 eV (−9%, Radiation Effects 74, 181 (1983)); O in Al2O3, 21.6 against 76 eV (−72%, Radiation Effects 74, 181 (1983)); O in MgO, 19.7 against 49 eV (−60%, J. Chem. Phys. 90, 807 (1989)). Other measurements for O in Al2O3 run from 40 to 90 eV. The median error is 60%, against a pass mark of 25%. Of the 3 pairs whose measured values differ by a factor of 1.5 or more, 3 are in the right order, against a mark of 80%, and the error in their log ratios is 81% of those ratios' size, against a mark of 50%. That is 3 of the 6 atoms that were planned, and the rest were left out for their cost and their little use in chips. Our damage may be among any element and has to last only a picosecond or less, whereas a measurement is put down to one element, and sees only defects that last far longer. The cause of the miss isn't known. These lowest pairs were each run for 0.5 ps at about 280 K and at 890 K. That of O in Al2O3 healed in one of its two runs, but the next lowest, at 23.7 eV, lasted, as did the other two.", "crystal_in_r²SCAN": {"name": "MgO (rock salt structure)", "axes_in_which_directions_are_indexed_Å": {"a": [4.195, 0.0, 0.0], "b": [0.0, 4.195, 0.0], "c": [0.0, 0.0, 4.195]}, "volume_per_atom_Å³": 9.23, "masses_Da": {"Mg": 24.3, "O": 16.0}, "shortest_distance_between_the_supercell's_images_Å": 12.9, "the_struck_atom's_bonds_Å": {"O": [2.09, 2.09, 2.1, 2.1, 2.1, 2.1]}, "the_struck_atom's_Bader_charge": 1.73, "mean_Bader_charges": {"Mg": 1.73, "O": -1.73}}, "direction": {"name": "random direction 6, along [−1 0.09 0.76], 37° from pointing at a bonded neighbour", "unit_vector": [-0.796, 0.075, 0.601], "atoms_near_its_line": [{"element": "O", "ahead_Å": 0.16, "aside_Å": 2.09}, {"element": "O", "ahead_Å": 1.26, "aside_Å": 1.68}, {"element": "O", "ahead_Å": 1.67, "aside_Å": 1.27}, {"element": "Mg", "ahead_Å": 2.92, "aside_Å": 0.47}, {"element": "O", "ahead_Å": 3.09, "aside_Å": 1.92}, {"element": "O", "ahead_Å": 4.6, "aside_Å": 0.92}, {"element": "Mg", "ahead_Å": 4.75, "aside_Å": 1.94}]}, "threshold_displacement_energy_in_r²SCAN": {"for_any_lasting_damage": {"eV": 70.8, "between_eV": [67.5, 74.0]}, "for_a_vacancy_and_an_interstitial": {"eV": 70.8, "between_eV": [67.5, 74.0]}, "about": "Each is the middle of the two kicks that it lies between. The second needs an empty site: one that is left over when as many sites as possible are each given an atom of their own, within 0.8 of their shortest bond, or 0.65 for an atom of another element that has a nearer site. The second is usually sought up to three times the first, or 153 eV. The first also counts switched bonds and swapped atoms, if they cost over 0.5 eV. Either counts damage among any of the crystal's elements, and not only the struck one."}, "kicks_tried_in_r²SCAN": [{"kick_eV": 11.9, "outcome": "no damage: the crystal healed", "farthest_move_of_the_struck_atom_Å": 1.34, "most_kinetic_energy_of_another_atom_eV": 2.0, "fs": 93, "steps": 39, "drift_in_energy_as_percent_of_the_kick": 2.2}, {"kick_eV": 17.2, "outcome": "no damage: the crystal healed", "farthest_move_of_the_struck_atom_Å": 1.63, "most_kinetic_energy_of_another_atom_eV": 3.8, "fs": 89, "steps": 41, "drift_in_energy_as_percent_of_the_kick": 0.9}, {"kick_eV": 20.6, "outcome": "no damage: the crystal healed", "farthest_move_of_the_struck_atom_Å": 1.79, "most_kinetic_energy_of_another_atom_eV": 5.4, "fs": 101, "steps": 48, "drift_in_energy_as_percent_of_the_kick": 1.3}, {"kick_eV": 24.8, "outcome": "no damage: the crystal healed", "farthest_move_of_the_struck_atom_Å": 1.94, "most_kinetic_energy_of_another_atom_eV": 7.7, "fs": 113, "steps": 56, "drift_in_energy_as_percent_of_the_kick": 0.8}, {"kick_eV": 29.7, "outcome": "no damage: the crystal healed", "farthest_move_of_the_struck_atom_Å": 2.07, "most_kinetic_energy_of_another_atom_eV": 10.8, "fs": 129, "steps": 66, "drift_in_energy_as_percent_of_the_kick": 0.6}, {"kick_eV": 35.7, "outcome": "no damage: the crystal healed", "farthest_move_of_the_struck_atom_Å": 2.18, "most_kinetic_energy_of_another_atom_eV": 15.0, "fs": 153, "steps": 80, "drift_in_energy_as_percent_of_the_kick": 0.4}, {"kick_eV": 42.8, "outcome": "no damage: the crystal healed as it was relaxed", "farthest_move_of_the_struck_atom_Å": 2.88, "most_kinetic_energy_of_another_atom_eV": 20.5, "fs": 225, "steps": 110, "drift_in_energy_as_percent_of_the_kick": 0.5}, {"kick_eV": 51.4, "outcome": "no damage: the crystal healed", "farthest_move_of_the_struck_atom_Å": 3.04, "most_kinetic_energy_of_another_atom_eV": 27.1, "fs": 354, "steps": 153, "drift_in_energy_as_percent_of_the_kick": 0.1}, {"kick_eV": 61.6, "outcome": "no damage: the crystal healed", "farthest_move_of_the_struck_atom_Å": 3.27, "most_kinetic_energy_of_another_atom_eV": 35.3, "fs": 264, "steps": 140, "drift_in_energy_as_percent_of_the_kick": -0.1}, {"kick_eV": 67.5, "outcome": "no damage: the crystal healed as it was relaxed", "farthest_move_of_the_struck_atom_Å": 3.33, "most_kinetic_energy_of_another_atom_eV": 39.8, "fs": 344, "steps": 161, "drift_in_energy_as_percent_of_the_kick": 0.0}, {"kick_eV": 74.0, "outcome": "counted as a vacancy and an interstitial: a chain of replacements ran 12.9 Å, right across the periodic cell, and its last atom filled the image of its own vacancy, which in a large crystal wouldn't be there", "farthest_move_of_the_struck_atom_Å": 3.31, "most_kinetic_energy_of_another_atom_eV": 44.9, "fs": 209, "steps": 132, "drift_in_energy_as_percent_of_the_kick": -0.1}], "course_of_the_weakest_damaging_kick_in_r²SCAN": {"kick_eV": 74.0, "columns": ["fs", "the struck atom's distance from its site, Å", "its kinetic energy, eV", "the cell's potential energy, eV"], "rows": [[3.25, 0.78, 69.05, 4.83], [4.67, 1.11, 63.21, 10.29], [7.14, 1.63, 51.35, 18.98], [10.48, 2.18, 15.69, 34.95], [15.55, 2.46, 4.96, 20.76], [22.49, 2.63, 1.36, 30.95], [33.83, 2.72, 0.87, 33.04]], "highest_potential_energy": {"eV": 44.89, "as_percent_of_the_kick": 61, "fs": 42.9, "the_struck_atom's_distance_from_its_site_Å": 2.83}, "most_kinetic_energy_of_another_atom": {"element": "Mg", "eV": 44.85, "fs": 14.4}, "closest_approaches_Å": {"Mg–Mg": 1.07, "Mg–O": 1.27, "O–O": 1.85}, "error_of_the_PAW_files_for_two_free_atoms_that_close_as_percent_of_the_kick": {"Mg–Mg": 1.2, "Mg–O": 0.4}}, "what_it_leaves_in_r²SCAN": {"kick_eV": 74.0, "outcome": "counted as a vacancy and an interstitial: a chain of replacements ran 12.9 Å, right across the periodic cell, and its last atom filled the image of its own vacancy, which in a large crystal wouldn't be there"}, "energies_by_method": {"about": "Single points in VASP, without spin, on the r²SCAN structures from the kick of 74.0 eV, each less the perfect cell's energy in the same method. They show how far the methods agree on the energies behind the threshold, and aren't thresholds themselves.", "potential_energy_of_its_highest_frame": {"r²SCAN": {"eV": 44.89}, "PBEsol": {"eV": 42.72, "percent_over_r²SCAN": -4.8}, "RPBE": {"eV": 44.8, "percent_over_r²SCAN": -0.2}, "HSE06": {"eV": 44.09, "percent_over_r²SCAN": -1.8}, "with_other_settings": {"r²SCAN on four k-points": {"eV": 44.87, "percent_over_r²SCAN": 0.0}}, "the_methods_agree_on_its_sign": true}}, "projectiles_from_r²SCAN's_threshold_for_any_damage": {"about": "The least energy with which each could hand a free atom of this element 70.8 eV, in one head-on collision. These aren't a real ion's thresholds: it loses energy on its way in and pushes on several atoms at once, but in a compound can hand on more by way of another element's atom.", "ions_eV": {"H": 463.0, "He": 146.0, "B": 83.1, "F": 71.9, "Ar": 75.3, "As": 95.7, "Xe": 134.0}, "electron_keV": 520.0}, "doubts": ["Some of these results are doubtful; see the notes after them."], "structures": {"about": "Lengths are in Å, positions are Cartesian, and atoms are counted from 0.", "primitive_cell": {"symbols": ["Mg", "O"], "cell": [[0.0, 2.0975, 2.0975], [2.0975, 0.0, 2.0975], [2.0975, 2.0975, 0.0]], "positions": [[0.0, 0.0, 0.0], [2.0975, 2.0975, 2.0975]]}, "struck_atom_of_the_primitive_cell": 0, "supercell_in_primitive_vectors": [[5, -2, -3], [3, 3, -2], [4, -2, 2]], "struck_atom_of_the_supercell": {"number": 0, "starts_at": [0.0, 0.0, 0.0]}}, "notes_on_the_results": {"doubts": ["At 74.0 eV the damage is inferred and wasn't seen, since its chain of replacements ran right across the periodic cell into the image of its own vacancy."]}, "run_times": ["r²SCAN relaxation of the crystal's own cell in VASP (2 atoms): 26 s on 16 vCPUs (AMD EPYC).", "r²SCAN relaxation in VASP (184 atoms): 734 s on 32 vCPUs (AMD EPYC).", "a leg of a r²SCAN trajectory in VASP, 15 runs (184 atoms): 2,430 to 7,306 s each on 32 vCPUs (AMD EPYC).", "r²SCAN relaxation after a trajectory, in VASP, 2 runs (184 atoms): 1,041 to 2,234 s each on 32 vCPUs (AMD EPYC, Intel Xeon).", "single points in VASP (r²SCAN, PBEsol, RPBE), 2 runs (184 atoms): 377 to 400 s each on 32 vCPUs (AMD EPYC).", "single point in VASP (r²SCAN), 2 runs (184 atoms): 761 to 1,744 s each on 32 vCPUs (Intel Xeon).", "single points in VASP (r²SCAN, HSE06), 2 runs (184 atoms): 2,007 to 2,213 s each on 32 vCPUs (AMD EPYC, Intel Xeon).", "r²SCAN single point in VASP, with Bader's charges by critic2 (184 atoms): 330 s on 32 vCPUs (AMD EPYC)."]}